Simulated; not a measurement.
{"formula": "ScRuCuGa", "space_group": "F-43m", "property": "relaxed structure and formation energy", "method": {"name": "r²SCAN", "program": "dft", "known_error": "On alloys and other crystals with few anions or none in our tests, it missed measured formation enthalpies by 0.05 eV per atom and volumes by 1.5% on average. Its competing phases and elements may have used any of our builds. Put on one zero, their energies agreed within 0.13 meV per atom in nine of ten, but about one magnetic run in fifty ended in another state."}, "notes": ["A learned potential took the relaxation's first steps, and DFT finished it. No distortion of lower symmetry was looked for, except any that an order of spins or orbitals brings, so the crystal may be unstable against one.", "The hull is built from a list of measured and predicted phases of these elements, in the same method. Most of those were relaxed by a learned potential and then loosely by DFT, which in a few left the potential's cell as it was.", "In our tests the cohesive energies of 22 transition metals missed by 0.4 eV per atom on average, and a compound carries its elements' errors in proportion.", "The states at the Fermi level are averaged over about 0.1 eV.", "The formation energy is relative to hcp Sc (ferromagnetic in r²SCAN, unlike the real metal; the moments lower that metal by about 40 meV per Sc atom), hcp Ru, fcc Cu and α-Ga.", "Our list of phases has no other structure of this formula, so none was compared."], "structure": {"cell": {"a": 6.172}, "sites": [["Sc", "4a", 0, 0, 0], ["Ru", "4c", 0.25, 0.25, 0.25], ["Cu", "4d", 0.75, 0.75, 0.75], ["Ga", "4b", 0.5, 0.5, 0.5]], "relaxed_in": "r²SCAN", "before_relaxation": {"source": "a calculated one from the Open Quantum Materials Database", "space_group": "F-43m", "cell": {"a": 6.221}, "sites": [["Sc", "4a", 0, 0, 0], ["Ru", "4c", 0.25, 0.25, 0.25], ["Cu", "4d", 0.75, 0.75, 0.75], ["Ga", "4b", 0.5, 0.5, 0.5]]}}, "values": {"formation_energy_eV_per_atom": -0.389, "energy_above_hull_meV_per_atom": 109, "cohesive_energy_eV_per_atom": 4.65, "band_gap_eV": 0.0, "states_at_fermi_level_per_eV_per_atom": 0.53, "unenhanced_sommerfeld_coefficient_mJ_per_K2_per_mol_of_atoms": 1.26, "density_g_per_cm3": 7.89, "volume_Å3_per_atom": 14.7, "magnetic_order": "none", "dimensions_of_bonding": 3, "is_polar": false, "nearest_neighbours_Å": {"Ru–Ga": 2.67, "Sc–Cu": 2.67, "Sc–Ru": 2.67}, "neighbours": {"Sc": "4 Ru at 2.67 Å, 4 Cu at 2.67 Å and 6 Ga at 3.09 Å", "Ru": "4 Ga at 2.67 Å, 4 Sc at 2.67 Å and 6 Cu at 3.09 Å", "Cu": "4 Sc at 2.67 Å, 4 Ga at 2.67 Å and 6 Ru at 3.09 Å", "Ga": "4 Ru at 2.67 Å, 4 Cu at 2.67 Å and 6 Sc at 3.09 Å"}, "lowest_mixture_of_other_formulas": [{"formula": "ScRuGa", "space_group": "P-62m", "share_of_atoms": 0.75, "formation_energy_eV_per_atom": -0.665, "structure_is_by_analogy": true}, {"formula": "Cu", "share_of_atoms": 0.25}], "energy_above_that_mixture_meV_per_atom": 109}, "notes_on_the_results": {"notes": ["No lower state came from starting with parallel or opposed spins."]}, "run_times": {"relaxation_and_ground_state": ["The learned potential PET-MAD, first guess at the structure, which DFT may not use (4 atoms): 17 s on 4 vCPUs (AMD EPYC).", "r²SCAN single point, 7 runs: from 6 s (4 atoms, 8×8×8 k-mesh, light settings) to 25 s (8 atoms, 256 k-points, spin-polarised, light settings) on 4 vCPUs (Intel Xeon), summing to 93 s.", "r²SCAN relaxation, 2 runs (4 atoms, 4 steps): 11 s (9×9×9 k-mesh) and 20 s (15×15×15 k-mesh) on 4 vCPUs (Intel Xeon).", "r²SCAN single point with band energies (4 atoms, 9×9×9 k-mesh, bands at 132 k-points): 15 s on 4 vCPUs (Intel Xeon).", "Together these used 10 vCPU-minutes."]}}